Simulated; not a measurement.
{"step": "SiH3Cl* → SiH3* + Cl*", "covered_by": "(EtCp)*, 3 in the cell, or 1.9 a nm²", "abbreviations": {"EtCp": "ethylcyclopentadienyl, C7H9"}, "face": "CoSi(100)", "about": "Part of a network of reactions for the thermal atomic layer deposition of CoSi on itself. The slab was cut from the crystal at rev-vdW-DF2's lattice (a = 4.419 Å), and is 7.5 Å thick, with its lowest 50% of atoms held and Co and Si outermost. In rev-vdW-DF2 it had the lowest surface energy, by only 1 to 3%, of 29 endings of 6 low-index faces that aren't polar, each in its smallest cell, at chemical potentials midway between those of the film's equilibria with its two neighbouring solids. In rev-vdW-DF2's tests of this slab with Cl, CO and an adatom, a finer k-mesh than the energies' moved an energy of adsorption by up to 0.008 eV (0.5%), a wider cell (where the site was the same) by 0.005 eV (0.3%), and more held layers by 0.01 eV (0.7%), where the percentages are of those energies' mean size. The clean slab has no moment in rev-vdW-DF2, but r²SCAN+rVV10 has a magnetic state that is 20 meV an atom lower, which isn't used.", "method": "Plane-wave PAW DFT in our DFT code. rev-vdW-DF2 made the structures and vibrations, from starts that learned potentials proposed, and r²SCAN+rVV10, optB88-vdW and RPBE are single points on those structures. optB88-vdW is close kin to rev-vdW-DF2, so their agreement shows little. RPBE has no dispersion, so it binds large fragments too weakly, to the slab and to each other. A star marks what is adsorbed. Energies are electronic, with no zero-point energy unless they say so. PET-MAD ran with D3 dispersion. The slab is Co64Si64, with its lowest 64 atoms held, in a cell of 1.56 nm² by 25 Å, with a dipole correction. Its k-mesh is 2×2 shifted for structures and 2×2 shifted for energies, which are extrapolated from a Gaussian smearing of 0.2 eV. Each energy had a search for lower electronic states. rev-vdW-DF2's also tested for a magnet, and the other methods have spin only where it found one. In a bond or a structure the slab's atoms are marked (s) and the layer's (l), and z is from the slab's highest atom under the layer alone. Atoms count as bonded within 1.22 times the sum of their covalent radii plus 0.1 Å, and hollows of different stacking aren't told apart. Wavenumbers are with the slab held still, so by the reduced mass the stretch of a bond to one of its atoms is too low, by up to about half where that atom is much the lighter. The layer is held still too, so the stretch of a heavy atom's bond to one of its light atoms can be several times too low. The layer's copies are spectators, and whatever the equation names is added to them. Every structure has that same count, which stay whole on the slab but are arranged anew, and its energy is taken against the layer alone, as its own search arranged it, which needn't be the lowest way. What is added can squeeze the spectators into the rest of a small cell, which can cost more than on a wide face at this coverage. Only a metal atom that is added, bare or in a complex, may bond to spectators, and not if one of its ligands is their like. Any other bond to one counts as another species, and so as another step. Whether such a layer would form, or last at a process's temperature, isn't tested here. Each reactant and product is at its lowest found, in a cell of its own with the whole layer. But SiH3Cl* was sought by landing the free molecule, so a lower form may lie behind a barrier. A path may pass through such a form, and the values still count from the given one.", "the_layer_alone_in_rev-vdW-DF2": {"copies_by_their_bonds": {"C to 1 Co (×2); C to 1 Si": 3}}, "search": "The learned potential PET-MAD began 18 scans and 40 guesses with the bonds half made, tried tops in 80 further arrangements of the spectators, and refined the lowest. DFT tried 2 of its lowest paths, and a lower one may exist. Moves between sites, of the spectators too, are taken to be faster than the step.", "known_errors": ["Against 15 barriers of small molecules on Ru, Rh, Ir and NiAl, derived from measurements (three are those of functionals that match molecular beams, one of them RPBE), the mean absolute error was 0.41 eV (46% of the mean size) in rev-vdW-DF2, 0.50 (55%) in r²SCAN+rVV10, 0.35 (39%) in optB88-vdW and 0.16 (18%) in RPBE. On average rev-vdW-DF2 put the 7 from the gas 0.56 eV (77%) too low, the 5 splittings on the surface 0.29 eV (31%) too low and the 3 recombinations 0.28 eV (22%) too high. In rev-vdW-DF2, 29 differences between them of over 0.2 eV (0.87 on average) were 58% off, and 86% had the right sign. So rev-vdW-DF2 missed our pass mark (0.2 eV and 25%, with differences under 50% off and 85% right in sign). RPBE met it. Trends between faces are barely tested. No measured case had a halogen, a precursor or a large ligand, or was on Mo or a silicide.", "That check is of clean faces. Among spectators only two values were checked, water's binding among O on Ru and CO's barrier to burning among O on Rh (with 0.44 of a layer, against the measured 0.5), and the mean absolute error was 0.18 eV (20% of the mean size) in rev-vdW-DF2, 0.33 (37%) in r²SCAN+rVV10, 0.18 (21%) in optB88-vdW and 0.27 (30%) in RPBE. These are too few for a pass.", "A lower arrangement may exist. A fragment that is no step's reactant has seldom had such a start.", "Of 161 random states and tops on covered faces, a search twice as long from another seed found one lower by over 0.1 eV for 29 (18%), by 1.12 eV at most, and only a higher one for 25. It found one for 1 of the 2 that had none.", "In 14 random cases with no spin in the narrower cells, VASP's r²SCAN+rVV10 gave the saddles' heights over their two ends within 0.008 eV of this program's on average (1.0% of their mean size), and 0.04 eV at worst."], "outcome": "The top is a saddle that was converged on DFT's forces, with a negative curvature along its mode. DFT relaxations from its two sides gave the structures before and after it. Those could stop at 0.05 eV/Å, so either may be a shelf and no true minimum.", "top_above_the_reactants_eV": {"covered": {"rev-vdW-DF2": 0.36, "r²SCAN+rVV10": 0.37, "optB88-vdW": 0.37, "RPBE": 0.55, "range": "0.19 eV, 46% of their mean size (0.01 eV without RPBE)"}}, "top_above_the_free_molecule_eV": {"covered": {"rev-vdW-DF2": -1.28, "r²SCAN+rVV10": -1.44, "optB88-vdW": -1.25, "RPBE": -0.11, "range": "1.33 eV, 130% of their mean size (0.19 eV without RPBE)", "signs": "agree"}, "clean": {"rev-vdW-DF2": -1.17, "r²SCAN+rVV10": -1.34, "optB88-vdW": -1.11, "RPBE": -0.36}}, "top_above_the_products_eV": {"covered": {"rev-vdW-DF2": 0.57, "r²SCAN+rVV10": 0.64, "optB88-vdW": 0.53, "RPBE": 0.72, "range": "0.19 eV, 31% of their mean size (0.11 eV without RPBE)"}, "clean": {"rev-vdW-DF2": 0.45, "r²SCAN+rVV10": 0.59, "optB88-vdW": 0.34, "RPBE": 0.42}}, "reaction_energy_eV": {"covered": {"rev-vdW-DF2": -0.21, "r²SCAN+rVV10": -0.28, "optB88-vdW": -0.17, "RPBE": -0.17, "range": "0.11 eV, 53% of their mean size (0.11 eV without RPBE)", "signs": "agree"}}, "rise_of_the_top_from_the_clean_face_eV": {"rev-vdW-DF2": -0.11, "r²SCAN+rVV10": -0.09, "optB88-vdW": -0.14, "RPBE": 0.24, "range": "0.38 eV, 262% of their mean size (0.05 eV without RPBE)", "signs": "differ, but only by RPBE's"}, "entrance": "PET-MAD pressed the molecule through the layer onto the slab and lifted it off in several ways, and DFT relaxed only the highest point of the lowest one or two, with the height of its centre held and springs that keep its bonds from stretching far, which can raise it. A point whose layer then moved by over 0.8 Å is passed over, so the easiest way in may be lower. It lay 6.1 Å from the slab, and at -0.12 eV against the free molecule in rev-vdW-DF2. So no clear barrier over the gas was seen, but the potential may hide one further in. The layer moved by up to 0.4 Å in that relaxation, so a point further in may lie higher.", "rates": {"about": "By transition-state theory, at kT/h over the highest in free energy of the top and the two sides, with no tunnelling, diffusion or count of equivalent paths. Where two fragments meet, a constant is per site, and is to be multiplied by both coverages. The adsorbate's atoms vibrate harmonically on a rigid slab, with imaginary modes and those under 50 cm⁻¹ raised to that, which understates the entropy of what is loosely bound. They leave out the layer's own vibrations and the entropy of its arrangements.", "°C": [200, 300, 400], "forward": {"rev-vdW-DF2_zero_point_change_to_the_top_eV": -0.01, "rev-vdW-DF2_prefactor_over_the_top_at_300_°C_per_s": "6.8e+12", "log10_rate_constant_per_s": {"rev-vdW-DF2": [9.2, 9.8, 10.3], "r²SCAN+rVV10": [9.1, 9.7, 10.2], "optB88-vdW": [9.1, 9.7, 10.2], "RPBE": [7.1, 8.1, 8.9], "range": [2.1, 1.7, 1.4], "range_without_RPBE": [0.1, 0.1, 0.1]}}, "backward": {"rev-vdW-DF2_zero_point_change_to_the_top_eV": 0.0, "rev-vdW-DF2_prefactor_over_the_top_at_300_°C_per_s": "2.9e+12", "log10_rate_constant_per_s": {"rev-vdW-DF2": [6.4, 7.5, 8.2], "r²SCAN+rVV10": [5.6, 6.8, 7.7], "optB88-vdW": [6.8, 7.8, 8.5], "RPBE": [4.8, 6.2, 7.1], "range": [2.0, 1.6, 1.4], "range_without_RPBE": [1.2, 1.0, 0.8]}}, "from_the_gas": {"about": "Of an ideal gas that is trapped at every collision, and then either leaves or takes this step, on 15 sites a nm². It assumes a free way to where the path begins, which may be a ready hole in the layer, so the real chance may be orders of magnitude lower.", "collisions_per_site_and_s_at_10_Pa": [9900.0, 9000.0, 8300.0], "log10_chance_per_collision_if_the_way_in_is_free": {"rev-vdW-DF2": [0.0, 0.0, 0.0], "r²SCAN+rVV10": [0.0, 0.0, 0.0], "optB88-vdW": [0.0, 0.0, 0.0], "RPBE": [-3.3, -3.3, -3.4], "range": [3.3, 3.3, 3.4], "range_without_RPBE": [0.0, 0.0, 0.0]}}}, "in_rev-vdW-DF2": {"apart": {"SiH3Cl*": "Si to 1 Co; H to 1 Co; Cl to 1 Co", "Cl*": "Cl to 1 Co", "SiH3*": "Si to 2 Co and 2 Si; H to 1 Co"}, "along_the_path": {"before": {"eV_against_the_top_on_the_structures_mesh": -0.21, "parting_Si1–Cl5_Å": 2.33, "bonded": "Si to 1 Co; H to 1 Co; Cl to 1 Co"}, "top": {"eV_against_the_top_on_the_structures_mesh": 0.0, "parting_Si1–Cl5_Å": 2.93, "bonded": "Si to 1 Co and 1 Si; H to 1 Co; Cl to 1 Co"}, "after": {"eV_against_the_top_on_the_structures_mesh": -0.09, "parting_Si1–Cl5_Å": 3.1, "bonded": "Si to 1 Co and 1 Si; H to 1 Co; Cl to 1 Co"}}, "at_the_top": {"bonds_to_the_slab_Å": {"Si1–Co(s)": [2.22], "Si1–Si(s)": [2.63], "H2–Co(s)": [1.58], "Cl5–Co(s)": [2.27]}, "own_bonds_Å": {"Si1–H2": 1.72, "Si1–H3": 1.49, "Si1–H4": 1.49}, "bader_charge_e": -0.43, "bader_charges_e": {"Si1": 1.88, "H2": -0.44, "H3": -0.64, "H4": -0.65, "Cl5": -0.58}, "work_function_eV": {"the_layer_alone": 4.06, "with_it": 4.29}, "wavenumbers_cm-1": "77i 73 128 150 227 292 399 513 624 688 912 1068 1616 2137 2156", "to_the_nearest_spectators_Å": ["H2–H(l) 2.52", "Cl5–H(l) 2.92", "Si1–H(l) 3.08"], "structure_Å": "Si1 0.00 0.00 1.70; H2 -1.16 -1.25 1.48; H3 -0.75 0.89 2.64; H4 1.11 -0.69 2.43; Cl5 1.72 2.32 2.17; Si(s) 0.41 0.77 -0.78; Co(s) -1.01 -0.89 -0.06; Co(s) 2.04 2.22 -0.08; H(l) -2.53 -2.97 2.70; H(l) 4.10 4.02 2.03; H(l) -2.94 -0.34 2.55"}}, "notes": ["Some of the clean face's values are from a cell of another width."], "doubts": ["Some of these results are doubtful; see the notes after them."], "notes_on_the_results": {"doubts": ["On PET-MAD 6 of 56 starts of SiH3Cl* broke up, so it may split where it reaches the slab, as most of those starts put it in a ready hole in the layer. Its state is only the lowest that stayed whole."]}, "run_times": ["a search for a fragment's layers with the learned potential PET-MAD (288 atoms): 15,707 s on 16 vCPUs (AMD EPYC).", "anneals by molecular dynamics, and relaxations with a learned potential, and not DFT (176 atoms): 137 s on one shared H100.", "relaxations with a learned potential, and not DFT (176 atoms): 2 s on one shared H100.", "rev-vdW-DF2 relaxation of a slab in our DFT code, 4 runs (176 atoms): 297 to 622 s each on 16 vCPUs (AMD EPYC).", "rev-vdW-DF2 single point on a slab in our DFT code, with a search for lower electronic states, 4 runs (176 to 181 atoms): 99 to 3,667 s each on 16 vCPUs (AMD EPYC, Intel Xeon).", "a search for a fragment's poses with the learned potential PET-MAD (133 atoms): 544 s on 16 vCPUs (AMD EPYC).", "a search for a step's saddles with the learned potential PET-MAD, 2 runs (133 to 181 atoms): 1,445 to 3,064 s each on 16 vCPUs (AMD EPYC, Intel Xeon).", "a search for a fragment's poses among spectators with the learned potential PET-MAD (181 atoms): 2,083 s on 16 vCPUs (Intel Xeon).", "rev-vdW-DF2 search for a saddle and its ends in our DFT code, with the learned potential PET-MAD choosing the steps (181 atoms): 1,053 s on 16 vCPUs (AMD EPYC).", "r²SCAN+rVV10 single point on a slab in our DFT code, with a search for lower electronic states, 2 runs (176 to 181 atoms): 266 to 273 s each on 16 vCPUs (AMD EPYC).", "optB88-vdW single point on a slab in our DFT code, with a search for lower electronic states, 2 runs (176 to 181 atoms): 68 to 111 s each on 16 vCPUs (AMD EPYC, Intel Xeon).", "RPBE single point on a slab in our DFT code, with a search for lower electronic states, 2 runs (176 to 181 atoms): 51 to 58 s each on 16 vCPUs (AMD EPYC, Intel Xeon).", "rev-vdW-DF2 force constants of an adsorbate by finite differences in our DFT code (181 atoms): 769 s on 16 vCPUs (AMD EPYC)."]}